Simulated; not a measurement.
{"formula": "Al2Ge2O7", "space_group": "C2/c", "property": "electric field gradients and quadrupole couplings", "method": {"name": "r²SCAN", "program": "dft", "known_error": "In our tests on 74 crystals, 83 quadrupole couplings of various elements lay typically 10% from the measured ones, and within 25% four times in five, though small ones can be far off."}, "notes": ["The gradients are for atoms at rest. Vzz is the tensor's principal value of largest size. A coupling is the size of eQVzz/h, for the isotope's tabulated quadrupole moment Q (Stone, IAEA, INDC(NDS)-0833, 2021). A site's number counts its element's sites in the structure's order.", "The remaining notes are on the crystal's structure and ground state.", "The gap in r²SCAN is typically 20 to 30% too narrow, by our tests."], "structure": {"cell": {"a": 7.159, "b": 7.741, "c": 9.715, "beta": 110.49}, "sites": [["Al", "8f", 0.1707, 0.0769, 0.4788], ["Ge", "8f", 0.2407, 0.2517, 0.7946], ["O", "4e", 0, 0.6659, 0.25], ["O", "8f", 0.1008, 0.0831, 0.1026], ["O", "8f", 0.2111, 0.2723, 0.3714], ["O", "8f", 0.2133, 0.4313, 0.1014]], "relaxed_in": "r²SCAN", "starting_structure": "a measured one from the Crystallography Open Database"}, "values": {"sites": {"Al": {"Vzz_1e21_V_per_m2": -2.13, "asymmetry": 0.35, "Vzz_axis": "at 15° to its shortest bond (to O)", "isotope": "27Al", "quadrupole_coupling_size_MHz": 7.56, "highest_NQR_line_MHz": 2.22}, "Ge": {"Vzz_1e21_V_per_m2": -5.41, "asymmetry": 0.23, "isotope": "73Ge", "quadrupole_coupling_size_MHz": 25.6, "highest_NQR_line_MHz": 4.26}, "O1": {"Vzz_1e21_V_per_m2": 12.9, "asymmetry": 0.47, "isotope": "17O", "quadrupole_coupling_size_MHz": 8.01, "highest_NQR_line_MHz": 2.31}, "O2": {"Vzz_1e21_V_per_m2": 8.52, "asymmetry": 0.73, "isotope": "17O", "quadrupole_coupling_size_MHz": 5.27, "highest_NQR_line_MHz": 1.46}, "O3": {"Vzz_1e21_V_per_m2": 8.64, "asymmetry": 0.63, "isotope": "17O", "quadrupole_coupling_size_MHz": 5.35, "highest_NQR_line_MHz": 1.5}, "O4": {"Vzz_1e21_V_per_m2": 11.1, "asymmetry": 0.23, "isotope": "17O", "quadrupole_coupling_size_MHz": 6.88, "highest_NQR_line_MHz": 2.04}}}, "ground_state": {"method": "r²SCAN", "program": "dft", "energy_above_hull_meV_per_atom": 28, "magnetic_order": "none"}, "notes_on_the_results": {"notes": ["By Löwdin's projections, Al's p orbital along the axis of Vzz holds 0.40 electrons, and the two across it 0.39 each on average. These counts move charge from anions to cations, so they compare only between sites with like neighbours, and to about 0.03 electron. So small an imbalance says little about the gradient."]}, "run_times": {"this_property": ["r²SCAN single point with electric field gradients (22 atoms, 144 k-points): 4 s on 16 vCPUs (AMD EPYC).", "r²SCAN single point (22 atoms, 144 k-points): 7 s on 16 vCPUs (AMD EPYC).", "Together these used 2.9 vCPU-minutes."]}}